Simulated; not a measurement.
{"formula": "Sr2IrTaO6", "space_group": "C2/m", "property": "phonon spectrum", "method": {"name": "harmonic phonons by finite displacements in r²SCAN", "program": "Our DFT code for the forces and phonopy 4.13 for the dynamical matrices, with our own scripts for the force constants, their interpolation and the sums", "known_error": "In our tests of r²SCAN, 11 of 136 crystals with a measured structure had an imaginary mode, and in 7 crystals whose lowest mode was at 20i to 73i cm⁻¹, VASP's lay within 9 cm⁻¹ of it. Those tests had phonopy's usual interpolation, and not this one, which hasn't been tested against measurement. It's least sure for the softest sound waves, which it can make too stiff or too soft, above all in layers, chains or molecules."}, "notes": ["The force constants are from frozen waves at 6 distinct wavevectors, on a superlattice that is at least 11 Å across.", "The LO–TO splitting is from Born charges and ε∞ found by perturbation theory in our DFT code with r²SCAN.", "The zone's boundary is listed only where a wave doubles the cell.", "A negative frequency is an imaginary one.", "Wavevectors q are in the reciprocal axes of the conventional cell.", "The values leave out spin–orbit coupling.", "The remaining notes are on the crystal's structure and ground state.", "In our tests on compounds of Rh, Ir, Pd, Pt or Au with oxygen or a halogen, the gap in r²SCAN was typically 30 to 50% narrower than HSE06's, which may itself be too wide.", "With spin–orbit coupling a gap in r²SCAN is usually too narrow, so it needn't be nearer the real one than the gap without."], "caution": "Some of these results are doubtful; see the notes after them.", "values": {"has_imaginary_modes": true, "most_imaginary_frequency_cm-1": -48, "most_imaginary_at": "q = (1, 0, 0)", "highest_frequency_cm-1": 846, "optical_frequencies_at_gamma_cm-1": [53, 79, 119, 124, 132, 134, 140, 142, 194, 224, 228, 228, 280, 284, 317, 339, 346, 354, 370, 388, 390, 602, 602, 616, 756, 759, 843], "frequencies_at_zone_boundary_cm-1": {"q = (1, 0, 0)": [-48, 80, 90, 105, 109, 121, 132, 134, 146, 156, 180, 187, 204, 235, 266, 307, 315, 320, 344, 345, 350, 363, 408, 418, 602, 603, 616, 759, 792, 842], "q = (1, 0, 1/2)": [77, 90, 96, 103, 116, 121, 144, 149, 167, 169, 178, 191, 203, 222, 237, 251, 294, 307, 312, 325, 377, 402, 415, 430, 677, 679, 720, 720, 788, 829], "q = (0, 0, 1/2)": [82, 92, 93, 99, 108, 128, 143, 149, 166, 172, 185, 191, 197, 222, 265, 269, 279, 293, 295, 335, 377, 401, 414, 432, 678, 678, 719, 720, 789, 828], "q = (1/2, 1/2, 0)": [82, 92, 96, 102, 112, 132, 148, 158, 166, 175, 176, 184, 236, 243, 257, 268, 271, 289, 315, 336, 385, 395, 397, 416, 676, 682, 717, 726, 786, 827], "q = (1/2, 1/2, 1/2)": [86, 88, 92, 98, 99, 115, 124, 129, 145, 166, 188, 204, 215, 219, 247, 304, 318, 328, 333, 340, 350, 358, 412, 414, 603, 605, 612, 756, 797, 842]}, "dispersion_cm-1": {"(ζ, 0, 0)": {"ζ = 0": [0, 0, 0, 53, 79, 119, 132, 134, 140, 142, 147, 194, 224, 228, 239, 280, 284, 331, 339, 354, 370, 388, 390, 396, 602, 616, 756, 757, 759, 843], "ζ = 1/2*": [-29, 55, 74, 115, 117, 117, 129, 130, 137, 156, 159, 195, 227, 230, 253, 260, 296, 318, 338, 346, 370, 391, 405, 406, 611, 624, 695, 764, 786, 846], "ζ = 1": [-48, 80, 90, 105, 109, 121, 132, 134, 146, 156, 180, 187, 204, 235, 266, 307, 315, 320, 344, 345, 350, 363, 408, 418, 602, 603, 616, 759, 792, 842]}, "(0, ζ, 0)": {"ζ = 0": [0, 0, 0, 53, 79, 124, 132, 134, 140, 142, 147, 194, 228, 228, 235, 282, 292, 317, 346, 354, 370, 385, 388, 390, 603, 616, 756, 759, 760, 843], "ζ = 1/2*": [67, 85, 97, 110, 111, 125, 140, 152, 157, 165, 182, 196, 239, 242, 265, 268, 270, 296, 312, 358, 370, 387, 400, 415, 620, 674, 718, 718, 787, 838], "ζ = 1": [-48, 80, 90, 105, 109, 121, 132, 134, 146, 156, 180, 187, 204, 235, 266, 307, 315, 320, 344, 345, 350, 363, 408, 418, 602, 603, 616, 759, 792, 842]}, "(0, 0, ζ)": {"ζ = 0": [0, 0, 0, 53, 79, 119, 129, 132, 134, 140, 157, 194, 224, 228, 240, 280, 284, 329, 339, 348, 370, 388, 390, 409, 602, 606, 756, 759, 763, 843], "ζ = 1/4*": [51, 61, 97, 111, 119, 120, 128, 132, 134, 140, 141, 197, 230, 231, 245, 264, 281, 313, 325, 343, 374, 396, 403, 421, 632, 634, 744, 747, 774, 838], "ζ = 1/2": [82, 92, 93, 99, 108, 128, 143, 149, 166, 172, 185, 191, 197, 222, 265, 269, 279, 293, 295, 335, 377, 401, 414, 432, 678, 678, 719, 720, 789, 828]}}, "density_of_states": {"bin_width_cm-1": 50, "percent_of_modes": [1, 10, 18, 11, 9, 8, 10, 7, 6, 0, 0, 0, 6, 3, 4, 4, 3], "percent_imaginary": 0.1}, "mean_frequency_cm-1": null, "zero_point_energy_meV_per_atom": null, "vibrational_entropy_J_per_K_mol_atoms": null, "isochoric_heat_capacity_J_per_K_mol_atoms": null}, "structure": {"cell": {"a": 9.76, "b": 5.602, "c": 5.682, "beta": 125.62}, "sites": [["Sr", "4i", 0.2514, 0, 0.7546], ["Ir", "2a", 0, 0, 0], ["Ta", "2d", 0, 0.5, 0.5], ["O", "4i", 0.2545, 0, 0.3111], ["O", "8j", 0.0298, 0.2529, 0.7742]], "relaxed_in": "r²SCAN", "starting_structure": "a calculated one, made by putting other elements into a structure from the Materials Project or the Crystallography Open Database and relaxing it with the learned potential PET-OMat"}, "ground_state": {"method": "r²SCAN", "program": "our DFT code", "energy_above_hull_meV_per_atom": 11, "magnetic_order": "none"}, "notes_on_the_results": {"notes": ["For the interpolation, each force constant, apart from the dipoles' part, which is summed by Ewald's method, is shared among its pair's periodic images, with weights that fall as the seventh power of their distance, and the shares are then adjusted to meet Born and Huang's conditions of rotational invariance and zero stress. That leaves the modes at the superlattice's own wavevectors as they were calculated.", "There are imaginary modes at 1 of the 6 wavevectors that were calculated. The lowest calculated mode is 48i cm⁻¹ at the zone-boundary point q = (1, 0, 0). It has 63% of its kinetic energy on O and 37% on Sr. O moves furthest. So the crystal would distort at 0 K, unless zero-point motion prevents it. Heat can make such a structure stable, which harmonic phonons can't show.", "The optical frequencies at Γ are without the shift of the longitudinal modes, which takes none above the highest.", "The sums over the modes don't count as values, since they need every mode to be real. With every imaginary mode taken as a real one of the same size, the sums over the zone give a mean frequency of 323 cm⁻¹, a zero-point energy of 60.1 meV per atom, and at 298 K an entropy of 23.1 and a heat capacity of 19.8 J/(K·mol of atoms). The lowest gap in the spectrum runs from 433 to 602 cm⁻¹.", "The dispersion's lines are in the reciprocal axes of the conventional cell, and run from Γ up to the wave that doubles the primitive cell. A point with * is interpolated, which is least sure for the lowest branches, and can make a real mode imaginary, or an imaginary one real. At ζ = 0 the longitudinal modes have their shift for that direction."]}, "run_times": {"this_property": ["Our DFT code, r²SCAN single point, 23 runs (10 atoms, 6×6×6 k-mesh): 22 to 41 s each on 4 vCPUs (AMD EPYC), summing to 12 min.", "Our DFT code, r²SCAN single point, 62 runs (20 atoms, 108 k-points): 12 to 20 s each on 16 vCPUs, summing to 16 min.", "Our DFT code, r²SCAN DFPT permittivity and Born charges with their ground state (10 atoms, 5×5×5 k-mesh, further k-points of its own for the field's response): 28 s on 16 vCPUs (AMD EPYC).", "phonopy, phonon spectrum and thermal properties from given force constants (10 atoms): 5 s on 4 vCPUs (AMD EPYC).", "phonopy, phonon spectrum and thermal properties from given force constants (10 atoms): 34 s on 1 vCPU (Intel Xeon).", "phonopy, phonon density of states from given force constants (10 atoms): 14 s on 1 vCPU (Intel Xeon).", "phonopy, phonon dispersion from given force constants (10 atoms): 1 s on 1 vCPU (Intel Xeon).", "Together these used 5.3 vCPU-hours."]}}